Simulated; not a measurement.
{"formula": "V5As4", "space_group": "I4/m", "property": "plasma frequency and Fermi velocity", "method": {"name": "r²SCAN", "program": "The DFT code and BoltzTraP2 26.3.1", "known_error": "In our tests on 28 metals, its plasma frequencies missed the measured ones by 13% in the median and were mostly too high, most of all in the magnets Fe and FeSn, at 1.7 and 2.6 times the measured."}, "notes": ["BoltzTraP2 interpolated the bands from 1075 irreducible k-points. The sums over the Fermi surface are at 300 K, without spin–orbit coupling. The plasma frequency is Drude's, unscreened. All electrons are taken to have one mean free path λ, which isn't calculated. Correlations that make electrons heavier are left out.", "These are the figures of the magnetic order that is given, and can change much with that order."], "caution": "The crystal's structure or ground state is in some doubt; see the notes after the results.", "structure": {"cell": {"a": 9.282, "c": 3.242}, "sites": [["V", "2a", 0, 0, 0], ["V", "8h", 0.3078, 0.3763, 0], ["As", "8h", 0.0585, 0.2814, 0]], "relaxed_in": "r²SCAN", "starting_structure": "a calculated one from the Open Quantum Materials Database"}, "values": {"plasma_frequency_eV": 1.89, "rms_fermi_velocity_1e5_m_per_s": 2.08, "resistivity_times_mean_free_path_1e-16_ohm_m2": 31.5, "lowest_plasma_frequency_eV": 1.45, "highest_plasma_frequency_eV": 2.55, "resistivity_times_mean_free_path_along_best_axis_1e-16_ohm_m2": 19.1, "resistivity_times_mean_free_path_along_worst_axis_1e-16_ohm_m2": 46.4}, "ground_state": {"method": "r²SCAN", "program": "dft", "energy_above_hull_meV_per_atom": 36, "magnetic_order": "antiferromagnetic", "kind_of_order_is_decided_in_this_method": false}, "notes_on_the_results": {"notes": ["The plasma frequency is 1.45 eV in the ab plane and 2.55 along c, with a root mean square of 1.89. On their own k-mesh, these sums have 0.49 states per eV and atom at the Fermi level.", "The resistivity times λ is 46.4 × 10⁻¹⁶ Ω m² in the ab plane and 19.1 along c, with a harmonic mean of 31.5.", "The remaining notes are on the crystal's structure and ground state.", "The magnetic order is undecided, since the lowest states are too close to rank with confidence. DFT often gives a metal weak moments that the real one lacks, so this one's may not be real."]}, "run_times": {"this_property": ["r²SCAN single point with band energies, 6 runs (9 atoms, 648 k-points, spin-polarised): from 47 s (bands at 157 k-points) to 65 s (bands at 320 k-points) on 16 vCPUs (AMD EPYC), summing to 5.6 min.", "BoltzTraP2, band interpolation and Boltzmann transport, 3 runs (9 atoms, 10 bands): from 3 s (157 irreducible k-points) to 6 s (1,075 irreducible k-points) on 4 vCPUs (AMD EPYC), summing to 12 s.", "Together these used 90 vCPU-minutes."]}}